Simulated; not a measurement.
{"formula": "MgMnI4", "space_group": "C2/m", "property": "magnetic ground state among collinear orders", "method": {"name": "r²SCAN+U+rVV10 (U = 1.7 eV on Mn)", "program": "dft", "known_error": "On oxides and halides with a U in our tests, it told rightly whether a magnet has a net moment or is an antiferromagnet in 158 of 184, missed measured ordered moments by 0.3 μB on average, and gave an order to 10 of 11 that really have none. Its competing phases and elements may have used any of our builds. Put on one zero, their energies agreed within 0.13 meV per atom in nine of ten, but about one magnetic run in fifty ended in another state."}, "notes": ["The moments are spins alone, and a site's is that within a sphere whose radius is about 0.4 of its atom's shortest bond.", "A label such as I1 counts that element's sites, in the structure's order.", "The values with spin–orbit coupling rest on a further run, with no atom moved and the spins started along c. All the others leave it out.", "In our tests on five chlorides and bromides, the gap in r²SCAN with a U was up to 1.5 eV too narrow.", "With spin–orbit coupling a gap in r²SCAN+U+rVV10 is usually too narrow, so it needn't be nearer the real one than the gap without."], "caution": "Some of these results are doubtful; see the notes after them.", "values": {"magnetic_order": "antiferromagnetic", "kind_of_order_is_decided_in_this_method": true, "net_moment_μB_per_formula_unit": 0.0, "site_moments_μB": {"Mn": [4.63, -4.63], "I1": [0.04, -0.04]}, "with_spin_orbit": {"sizes_of_spin_moments_μB": {"Mn": 4.63}}, "without_it_on_the_same_k_points": {"sizes_of_spin_moments_μB": {"Mn": 4.63}}, "list_of_orders": [{"order": "the ground state's order (spins opposed in none of the Mn–Mn pairs at 4.15 Å, all at 7.19 Å and all at 8.02 Å)", "energy_meV_per_magnetic_atom": -1.9}, {"order": "spins opposed in none of the Mn–Mn pairs at 4.15 Å, all at 7.19 Å and none at 8.02 Å", "energy_meV_per_magnetic_atom": -1.4}, {"order": "spins opposed in none of the Mn–Mn pairs at 4.15 Å, none at 7.19 Å and all at 8.02 Å", "energy_meV_per_magnetic_atom": -1.4}, {"order": "parallel spins", "energy_meV_per_magnetic_atom": 0}, {"order": "spins opposed in all of the Mn–Mn pairs at 4.15 Å, none at 7.19 Å and half at 8.02 Å", "energy_meV_per_magnetic_atom": 0.1}]}, "structure": {"cell": {"a": 15.491, "b": 4.149, "c": 7.186, "beta": 117.6}, "sites": [["Mg", "2a", 0, 0, 0], ["Mn", "2d", 0, 0.5, 0.5], ["I", "4i", 0.1215, 0, 0.455], ["I", "4i", 0.3784, 0, 0.0452]], "relaxed_in": "r²SCAN+U+rVV10 (U = 1.7 eV on Mn)", "starting_structure": "a calculated one from the Alexandria database"}, "ground_state": {"method": "r²SCAN+U+rVV10", "program": "dft", "energy_above_hull_meV_per_atom": 0}, "notes_on_the_results": {"notes": ["By their coarse meshes of k-points, the list's energies can be several meV off.", "Spins are parallel out to 4.15 Å, and opposed in all of the Mn–Mn pairs at 7.19 Å and in half at 8.02 Å.", "This is the lowest state found from ten collinear starts. The list's distances and energies, per Mn, are from rougher runs with fewer k-points, on the structure relaxed from parallel spins. With the full k-points, and relaxed only where that promised a gain, this state lies 1.7 meV per Mn below parallel spins. Relaxing this order promised next to no gain, so its structure is the one to which the parallel start relaxed. The list leaves out further states, from +0.9 up."]}}